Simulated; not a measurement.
{"formula": "Y5Pd4Al", "space_group": "P4/mmm", "property": "relaxed structure and formation energy", "method": {"name": "r²SCAN", "program": "dft", "known_error": "On alloys and other crystals with few anions or none in our tests, it missed measured formation enthalpies by 0.05 eV per atom and volumes by 1.5% on average. Its competing phases and elements may have used any of our builds. Put on one zero, their energies agreed within 0.13 meV per atom in nine of ten, but about one magnetic run in fifty ended in another state."}, "notes": ["A learned potential took the relaxation's first steps, and DFT finished it. No distortion of lower symmetry was looked for, except any that an order of spins or orbitals brings, so the crystal may be unstable against one.", "The hull is built from a list of measured and predicted phases of these elements, in the same method. Most of those were relaxed by a learned potential and then loosely by DFT, which in a few left the potential's cell as it was.", "In our tests the cohesive energies of 22 transition metals missed by 0.4 eV per atom on average, and a compound carries its elements' errors in proportion.", "The states at the Fermi level are averaged over about 0.1 eV.", "A label such as Y1 counts that element's sites, in the structure's order.", "The formation energy is relative to hcp Y (ferromagnetic in r²SCAN, unlike the real metal; the moments lower that metal by about 40 meV per Y atom), fcc Pd (ferromagnetic in r²SCAN, unlike the real metal; the moments lower that metal by about 10 meV per Pd atom) and fcc Al.", "Our list of phases has no other structure of this formula, so none was compared."], "structure": {"cell": {"a": 3.505, "c": 17.806}, "sites": [["Y", "1a", 0, 0, 0], ["Y", "2g", 0, 0, 0.1969], ["Y", "2g", 0, 0, 0.3921], ["Pd", "2h", 0.5, 0.5, 0.0985], ["Pd", "2h", 0.5, 0.5, 0.2964], ["Al", "1d", 0.5, 0.5, 0.5]], "relaxed_in": "r²SCAN", "before_relaxation": {"source": "a calculated one from the Alexandria database", "space_group": "P4/mmm", "cell": {"a": 3.529, "c": 17.813}, "sites": [["Y", "1a", 0, 0, 0], ["Y", "2g", 0, 0, 0.1977], ["Y", "2g", 0, 0, 0.3942], ["Pd", "2h", 0.5, 0.5, 0.099], ["Pd", "2h", 0.5, 0.5, 0.2976], ["Al", "1d", 0.5, 0.5, 0.5]]}}, "values": {"formation_energy_eV_per_atom": -0.799, "energy_above_hull_meV_per_atom": 36, "cohesive_energy_eV_per_atom": 4.86, "band_gap_eV": 0.0, "states_at_fermi_level_per_eV_per_atom": 0.54, "unenhanced_sommerfeld_coefficient_mJ_per_K2_per_mol_of_atoms": 1.27, "density_g_per_cm3": 6.81, "volume_Å3_per_atom": 21.87, "magnetic_order": "none", "dimensions_of_bonding": 3, "is_polar": false, "nearest_neighbours_Å": {"Y–Pd": 3.01, "Y–Al": 3.14}, "neighbours": {"Y1": "8 Pd at 3.04 Å and 6 Y (4 at 3.50 and 2 at 3.51 Å)", "Y2": "8 Pd (4 at 3.04 and 4 at 3.05 Å) and 6 Y (1 at 3.48, 4 at 3.50 and 1 at 3.51 Å)", "Y3": "4 Pd at 3.01 Å, 4 Al at 3.14 Å and 5 Y (1 at 3.48 and 4 at 3.50 Å)", "Pd1": "8 Y at 3.04 Å and 6 Pd (4 at 3.50, 1 at 3.51 and 1 at 3.52 Å)", "Pd2": "8 Y (4 at 3.01 and 4 at 3.05 Å) and 5 Pd (4 at 3.50 and 1 at 3.52 Å)", "Al": "8 Y at 3.14 Å"}, "shortest_distances_of_other_pairs_Å": {"Al–Al": 3.5, "Pd–Al": 3.63}, "lowest_mixture_of_other_formulas": [{"formula": "YPd", "space_group": "Cmcm", "share_of_atoms": 0.6, "formation_energy_eV_per_atom": -0.921, "structure_is_from": "the Materials Project"}, {"formula": "Y4PdAl", "space_group": "F-43m", "share_of_atoms": 0.2, "formation_energy_eV_per_atom": -0.494, "structure_is_by_analogy": true}, {"formula": "YPdAl", "space_group": "Pnma", "share_of_atoms": 0.2, "formation_energy_eV_per_atom": -0.916, "structure_is_from": "the Materials Project"}], "energy_above_that_mixture_meV_per_atom": 36}, "notes_on_the_results": {"notes": ["The relaxed crystal is itself among the listed phases, one from Alexandria.", "No lower state came from starting with parallel spins."]}, "run_times": {"relaxation_and_ground_state": ["The learned potential PET-MAD, first guess at the structure, which DFT may not use (10 atoms): 11 s on 4 vCPUs (AMD EPYC).", "r²SCAN single point, 5 runs (10 atoms): from 7 s (144 k-points, light settings) to 23 s (392 k-points) on 4 vCPUs (AMD EPYC), summing to 78 s.", "r²SCAN relaxation, 2 runs (10 atoms, 4 steps): 11 s (256 k-points) and 12 s (392 k-points) on 16 vCPUs (AMD EPYC).", "r²SCAN single point with band energies (10 atoms, 256 k-points, bands at 130 k-points): 11 s on 16 vCPUs (AMD EPYC).", "Together these used 15 vCPU-minutes."]}}